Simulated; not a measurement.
{"material": "amorphous SiO₂/largely crystalline HfO₂ with an oxide layer of 75% Rb and 25% Ti", "family": "dipole layers between amorphous silica and largely crystalline hafnia", "design": {"dopant": "Ti", "codopant": "Rb", "share": 75}, "added_cations_1e14_per_cm2": {"Rb": 5.44, "Ti": 1.81}, "method": "Learned potentials made this structure. NEP89 quenched the two films, and PET-MAD relaxed them, and then, with every mass set to 25 u, melted the middle of the stack at 5000 K, held it at 3200 K for 4.5 ps, cooled it to 1400 K in 9 ps and then to 100 K, and relaxed it. r²SCAN at 500 eV (PAW, Γ point, dipole correction) then relaxed it for up to 12 steps, towards 0.12 eV/Å. Atoms tagged 0 stayed where the potentials put them, and those tagged 2 moved as one body. The undoped stacks' and crystalline oxides' values were calculated beforehand in the DFT code, with the same PAW files. A threshold shift is the vacuum step of a blank, which is the same stack with a layer of HfO₂, less this stack's.", "check_against_measurements": "This method missed its check: for six elements, differences between mean shifts were 0.32 V off, where 0.25 was allowed and predicting no change gives 0.44. That supports a large change's direction, and not its size. The other quantities are unchecked. No measured shift was compared for Rb. Measured with Ti alone, in other stacks: about +0.25 V for 1 nm of its oxide (Maeng et al., Applied Physics Letters 96, 082905, 2010).", "limits": "There is no silicon channel, gate metal or fixed charge, and the layer was put at the interface by hand. The potentials have no explicit long-range electrostatics. PET-MAD's energies favour large dipoles more than r²SCAN's do, so it probably exaggerates differences between layers. The slab's free faces can set its gap. The melt's height is fixed by an assumed volume for each oxide, which the added thickness mostly repeats.", "note": "This is one small glass. Its step scatters from glass to glass by 0.6 to 1.2 V, depending on the layer, so only the mean of many is a prediction. A state's shares are as the DFT code divides it among the atoms, and another division would give other shares.", "zero_of_the_shifts": "The blank only adds HfO₂ to HfO₂, which should shift nothing, yet its vacuum step lies 0.26 ± 0.05 V from that of the stack with no layer, for an unknown cause. So the zero of these shifts is unsure by about that much, and those from the blank were mostly more negative than the measured ones.", "threshold_shift_of_all_cells_V": {"mean": -1.564, "standard_error": 0.106, "cells": 126, "mean_from_the_stack_with_no_layer": -1.302}, "r2SCAN": {"vacuum_step_hafnia_less_silica_eV": -1.734, "slab_gap_eV": 1.656, "highest_filled_state_shares": {"Si": 0.04, "O": 0.94, "Hf": 0.0, "Rb": 0.02, "Ti": 0.0}, "lowest_empty_state_shares": {"Si": 0.01, "O": 0.23, "Hf": 0.04, "Rb": 0.0, "Ti": 0.72}, "threshold_shift_V": -0.118, "largest_force_left_eV_per_angstrom": 0.059, "dopants": {"Rb": {"effective_coordination_number": 5.52, "oxygen_bond_angstrom": 2.856, "share_of_its_oxygens_on_Si": 0.72, "share_of_its_oxygens_on_Hf": 0.31}, "Ti": {"effective_coordination_number": 3.95, "oxygen_bond_angstrom": 1.806, "share_of_its_oxygens_on_Si": 0.43, "share_of_its_oxygens_on_Hf": 0.43}}, "Si_O_Si_bridges": 45, "oxygens_on_one_Si": 7, "O_O_bonds": 0}, "structure_from_the_learned_potentials": {"cell_angstrom": [10.5, 10.5, 29.0], "elements": "Si Si Si O O O O O Si O O O O O O O O O Si O Si O O O Si O O O O O Si O Si O O Si Si O Si Si Si O O O Si O O O Si O O Si O Si Si O O O O O O O O Si O O O Si Si O Si Si Hf O O Hf Hf O Hf O O O O O O Hf O Hf O Hf Hf O O Hf Hf O O O O Hf O O Hf O O O O Hf Hf Hf O Hf O O O O O Hf O O O O O Hf O Hf Hf O Hf O O O Hf O Hf O O O O O Hf O O O Rb Ti Rb O O O O Ti O O Rb Rb O Rb Rb", "tags": "101000110010010110110100101010110101100011110110011011010001100101011000122122212221121222221212122211121121112211112121112121221111222221211121111111111111111", "positions_angstrom": [[5.047, 8.225, 11.266], [5.356, 6.507, 5.718], [5.595, 1.55, 9.048], [4.18, 5.397, 5.557], [1.628, 4.806, 5.486], [1.114, 8.47, 7.652], [4.732, 2.383, 10.142], [4.648, 3.918, 12.29], [8.049, 5.33, 5.93], [6.78, 2.412, 8.383], [9.852, 1.148, 11.852], [6.089, 2.103, 5.866], [2.906, 4.525, 7.781], [2.387, 3.207, 11.189], [0.042, 10.028, 5.854], [8.496, 2.55, 13.741], [5.011, 6.776, 12.072], [6.75, 5.894, 5.125], [2.97, 5.584, 9.002], [6.351, 9.003, 11.796], [1.043, 8.726, 6.06], [5.377, 7.936, 9.701], [2.514, 9.02, 5.501], [9.442, 9.755, 8.186], [9.375, 3.862, 10.414], [4.476, 9.098, 7.404], [3.727, 9.156, 11.409], [7.927, 3.803, 6.438], [9.772, 9.193, 12.943], [8.487, 1.21, 6.635], [1.16, 4.118, 10.664], [0.521, 9.321, 10.244], [0.017, 8.71, 8.81], [10.37, 4.585, 11.592], [3.513, 2.834, 5.844], [10.244, 10.049, 11.58], [8.467, 1.933, 12.316], [0.571, 7.324, 5.4], [4.574, 1.642, 6.218], [4.758, 7.742, 8.238], [3.914, 2.668, 11.496], [8.209, 3.03, 11.08], [6.232, 0.229, 9.759], [3.735, 1.261, 12.27], [0.358, 5.767, 5.839], [0.193, 3.176, 9.727], [8.647, 9.718, 10.798], [5.62, 6.753, 7.301], [9.351, 6.058, 8.364], [1.601, 5.451, 9.856], [8.764, 5.001, 9.451], [4.083, 9.208, 5.824], [4.038, 5.297, 10.214], [1.853, 5.961, 14.07], [9.804, 0.37, 7.058], [9.735, 7.348, 9.225], [4.896, 7.964, 5.099], [0.142, 5.61, 7.459], [4.504, 1.344, 7.822], [7.162, 0.944, 12.119], [2.767, 5.604, 12.73], [0.369, 1.413, 7.762], [4.37, 0.25, 5.4], [4.103, 5.426, 11.843], [9.456, 5.36, 5.103], [1.121, 7.336, 13.639], [3.315, 7.041, 8.405], [3.025, 10.236, 12.459], [7.158, 10.233, 11.043], [8.207, 6.273, 7.25], [3.06, 4.377, 6.158], [7.349, 2.369, 6.847], [2.864, 7.585, 18.391], [9.938, 5.262, 23.845], [6.442, 8.069, 23.9], [8.049, 0.01, 19.718], [1.192, 9.22, 23.469], [9.94, 0.012, 23.846], [8.189, 3.969, 23.474], [1.591, 3.573, 18.768], [1.19, 7.75, 22.079], [1.189, 5.226, 21.887], [2.939, 5.262, 23.84], [1.171, 6.175, 17.957], [4.83, 1.003, 18.14], [2.94, 1.386, 22.37], [1.206, 1.066, 18.172], [8.192, 9.219, 23.473], [6.437, 2.819, 23.901], [6.439, 1.383, 22.376], [1.19, 3.97, 23.468], [8.188, 2.498, 22.087], [4.38, 3.445, 18.928], [2.941, 6.636, 22.37], [8.166, 5.482, 19.728], [4.698, 10.475, 21.888], [6.447, 9.312, 19.562], [2.941, 8.072, 23.896], [4.696, 5.226, 21.889], [4.69, 3.97, 23.471], [9.71, 3.99, 19.677], [2.842, 6.155, 20.192], [3.054, 2.16, 17.975], [8.191, 7.749, 22.084], [1.005, 9.851, 15.305], [8.518, 6.224, 17.948], [8.189, 5.223, 21.89], [1.372, 10.328, 19.75], [9.85, 7.689, 17.853], [1.462, 4.644, 16.516], [4.693, 7.75, 22.082], [9.938, 1.384, 22.373], [0.825, 4.784, 14.524], [6.377, 3.186, 16.576], [4.453, 6.377, 18.197], [6.455, 6.46, 20.309], [8.189, 10.474, 21.891], [6.278, 2.522, 18.312], [6.44, 5.26, 23.848], [10.045, 0.912, 20.199], [10.384, 3.36, 16.756], [3.529, 9.787, 13.92], [1.188, 10.475, 21.886], [10.139, 2.415, 18.474], [9.943, 8.071, 23.896], [4.841, 10.349, 19.795], [4.694, 9.22, 23.471], [1.188, 2.499, 22.079], [0.996, 5.162, 19.814], [3.114, 1.006, 16.209], [6.402, 1.281, 20.289], [9.986, 6.547, 20.207], [6.442, 6.633, 22.374], [4.691, 2.5, 22.081], [9.939, 6.635, 22.372], [6.441, 0.01, 23.849], [2.942, 0.012, 23.839], [1.02, 8.636, 18.682], [2.938, 2.822, 23.894], [8.936, 9.24, 18.514], [4.874, 5.232, 19.715], [3.372, 8.668, 16.825], [9.94, 2.821, 23.898], [9.741, 7.764, 15.838], [5.815, 1.413, 14.65], [0.093, 8.572, 14.46], [0.706, 2.005, 14.271], [2.94, 1.124, 20.169], [2.628, 6.135, 15.473], [3.25, 9.067, 19.704], [2.997, 3.525, 16.498], [2.817, 9.9, 15.645], [8.221, 1.606, 18.37], [6.728, 4.154, 19.389], [2.195, 0.86, 9.287], [5.179, 5.513, 15.79], [1.452, 10.374, 12.225], [8.516, 6.96, 11.764], [8.461, 4.637, 15.39]]}, "structure_after_r2SCAN": {"cell_angstrom": [10.5, 10.5, 29.0], "elements": "Si Si Si O O O O O Si O O O O O O O O O Si O Si O O O Si O O O O O Si O Si O O Si Si O Si Si Si O O O Si O O O Si O O Si O Si Si O O O O O O O O Si O O O Si Si O Si Si Hf O O Hf Hf O Hf O O O O O O Hf O Hf O Hf Hf O O Hf Hf O O O O Hf O O Hf O O O O Hf Hf Hf O Hf O O O O O Hf O O O O O Hf O Hf Hf O Hf O O O Hf O Hf O O O O O Hf O O O Rb Ti Rb O O O O Ti O O Rb Rb O Rb Rb", "tags": "101000110010010110110100101010110101100011110110011011010001100101011000122122212221121222221212122211121121112211112121112121221111222221211121111111111111111", "positions_angstrom": [[5.134, 8.223, 11.24], [5.356, 6.507, 5.718], [5.606, 1.541, 9.04], [4.18, 5.397, 5.557], [1.628, 4.806, 5.486], [1.114, 8.47, 7.652], [4.75, 2.377, 10.127], [4.754, 3.918, 12.25], [8.049, 5.33, 5.93], [6.78, 2.412, 8.383], [9.975, 1.137, 11.801], [6.089, 2.103, 5.866], [2.906, 4.525, 7.781], [2.447, 3.222, 11.242], [0.042, 10.028, 5.854], [8.692, 2.514, 13.734], [5.155, 6.755, 12.014], [6.75, 5.894, 5.125], [3.018, 5.577, 8.994], [6.423, 9.013, 11.787], [1.043, 8.726, 6.06], [5.432, 7.945, 9.672], [2.514, 9.02, 5.501], [9.442, 9.755, 8.186], [9.458, 3.875, 10.416], [4.476, 9.098, 7.404], [3.805, 9.137, 11.382], [7.927, 3.803, 6.438], [9.852, 9.214, 12.963], [8.487, 1.21, 6.635], [1.237, 4.149, 10.699], [0.566, 9.298, 10.244], [0.017, 8.71, 8.81], [10.434, 4.6, 11.617], [3.513, 2.834, 5.844], [10.306, 10.026, 11.57], [8.603, 1.916, 12.301], [0.571, 7.324, 5.4], [4.574, 1.642, 6.218], [4.758, 7.742, 8.238], [3.976, 2.666, 11.499], [8.314, 3.018, 11.088], [6.275, 0.242, 9.774], [3.8, 1.259, 12.264], [0.358, 5.767, 5.839], [0.288, 3.224, 9.731], [8.708, 9.71, 10.803], [5.62, 6.753, 7.301], [9.351, 6.058, 8.364], [1.686, 5.479, 9.901], [8.803, 4.999, 9.466], [4.083, 9.208, 5.824], [4.154, 5.272, 10.136], [2.1, 6.071, 13.979], [9.804, 0.37, 7.058], [9.73, 7.35, 9.224], [4.896, 7.964, 5.099], [0.142, 5.61, 7.459], [4.504, 1.344, 7.822], [7.28, 0.945, 12.126], [2.879, 5.647, 12.588], [0.369, 1.413, 7.762], [4.37, 0.25, 5.4], [4.237, 5.418, 11.757], [9.456, 5.36, 5.103], [1.374, 7.456, 13.573], [3.315, 7.041, 8.405], [3.141, 10.218, 12.448], [7.224, 10.246, 11.039], [8.207, 6.273, 7.25], [3.06, 4.377, 6.158], [7.349, 2.369, 6.847], [3.39, 7.749, 18.366], [10.5, 5.448, 23.796], [7.003, 8.255, 23.851], [8.596, 0.199, 19.672], [1.753, 9.406, 23.42], [10.502, 0.198, 23.797], [8.75, 4.156, 23.425], [2.11, 3.743, 18.706], [1.752, 7.936, 22.03], [1.75, 5.412, 21.838], [3.5, 5.448, 23.791], [1.699, 6.342, 17.904], [5.355, 1.18, 18.071], [3.502, 1.572, 22.321], [1.742, 1.228, 18.138], [8.754, 9.405, 23.424], [6.998, 3.006, 23.852], [7.001, 1.569, 22.326], [1.751, 4.156, 23.419], [8.749, 2.685, 22.038], [4.911, 3.633, 18.853], [3.502, 6.822, 22.321], [8.713, 5.647, 19.686], [5.26, 10.662, 21.839], [6.992, 9.515, 19.516], [3.502, 8.258, 23.847], [5.257, 5.412, 21.84], [5.252, 4.156, 23.422], [10.258, 4.164, 19.656], [3.394, 6.334, 20.137], [3.576, 2.331, 17.902], [8.752, 7.935, 22.035], [1.317, 10.009, 15.298], [9.085, 6.387, 17.918], [8.751, 5.409, 21.841], [1.928, 10.504, 19.714], [10.389, 7.862, 17.818], [1.904, 4.796, 16.456], [5.254, 7.936, 22.033], [10.499, 1.57, 22.324], [1.102, 4.906, 14.509], [6.836, 3.303, 16.49], [4.989, 6.549, 18.119], [7.008, 6.634, 20.258], [8.751, 10.66, 21.842], [6.806, 2.695, 18.242], [7.001, 5.446, 23.798], [10.596, 1.096, 20.162], [10.841, 3.504, 16.73], [3.736, 9.791, 13.884], [1.75, 10.661, 21.837], [10.673, 2.582, 18.455], [10.505, 8.258, 23.847], [5.39, 10.552, 19.746], [5.255, 9.406, 23.422], [1.749, 2.685, 22.03], [1.537, 5.336, 19.765], [3.574, 1.117, 16.161], [6.946, 1.48, 20.235], [10.543, 6.726, 20.162], [7.003, 6.82, 22.325], [5.252, 2.687, 22.032], [10.501, 6.821, 22.323], [7.002, 0.196, 23.8], [3.503, 0.199, 23.79], [1.553, 8.796, 18.689], [3.5, 3.008, 23.845], [9.484, 9.414, 18.487], [5.428, 5.419, 19.641], [3.762, 8.763, 16.729], [10.502, 3.008, 23.849], [10.168, 7.907, 15.816], [6.162, 1.372, 14.719], [0.402, 8.734, 14.399], [0.939, 2.116, 14.162], [3.491, 1.312, 20.122], [2.991, 6.238, 15.311], [3.81, 9.264, 19.626], [3.444, 3.677, 16.415], [3.13, 10.028, 15.622], [8.758, 1.782, 18.322], [7.273, 4.356, 19.266], [2.164, 0.916, 9.284], [5.541, 5.571, 15.66], [1.555, 10.303, 12.275], [8.615, 6.98, 11.803], [8.875, 4.706, 15.289]]}, "run_times": ["melt and quench of 2 cells with the learned potential PET-MAD, 64 runs (159 atoms): 2,963 to 5,869 s each on 4 vCPUs (AMD EPYC, Intel Xeon).", "r²SCAN relaxation, 126 runs (159 atoms): 98 to 1,283 s each on 16 vCPUs (AMD EPYC, Intel Xeon).", "HSE06 single point, 4 runs (159 atoms): 597 to 708 s each on 16 vCPUs (AMD EPYC)."]}